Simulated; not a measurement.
{"what": "The passage of one Ir atom through monolayer 1H-MoS₂ with one S vacancy in the upper face, at 6% biaxial tension.", "series": ["Metals through monolayer 1H-MoS₂ with one S vacancy in the upper face, at 6% biaxial tension (the metal changes)", "Ir through monolayer 1H-MoS₂ with one S vacancy in the upper face, under biaxial tension (the strain changes)"], "method": "Plane-wave PAW DFT in our DFT code, with a smooth cutoff about 570 eV, Gaussian smearing of 0.01 eV, a dipole correction and a search for lower electronic states at each minimum and top. Structures, and every value that names no other method, are from r²SCAN+rVV10 on Γ alone, at its own lattice constant. The values of HSE06+rVV10, rev-vdW-DF2, RPBE are single points at those structures, and not their own minima or saddles. HSE06's rVV10 has our DFT code's own fitted damping. RPBE has no dispersion. Each value under energies includes the change that r²SCAN+rVV10 gave on a Γ-centred 3×3 k-mesh. The periodic cell is neutral, with one guest, and the sheet free-standing, with no substrate, metal film or field. Energies are static, with no zero-point or thermal terms, and with collinear spin and no spin–orbit coupling.", "search": "The learned potential PET-MAD-S 1.6 proposed the structures: it dropped the atom on up to ten spots of each face (or of one, where they're alike) and put it at 16 random places in the sheet, all within 2.5 Å of the defect's middle, and relaxed 15 ways through, of which 1 had its minima relaxed in DFT. The minima and tops given here were then relaxed in r²SCAN+rVV10, with every atom free and the cell fixed, the tops by a climbing elastic band. The atom was also dropped into the widest channel in r²SCAN+rVV10 itself. The path is the lowest over all those hops, which may be joined through copies by symmetry. Hops that looked far lower than the highest weren't climbed. No path was tried on which the atom stays behind in place of one of the sheet's, so a lower route may exist. The landings and the path were chosen on the coarser k-mesh. In choosing the deepest minimum, one more within 0.15 eV of the lowest was also compared on the finer one.", "lab_check": "The barriers are unchecked, as we found no measured one for a metal's passage through a known opening. Against related measurements, mostly on supported sheets or bulk crystals, r²SCAN+rVV10 missed two of our marks. Taking a top under the free atom's energy plus 0.3 eV as passable, it gave 4 of 5 reported outcomes (3 of them inferred with DFT's help), but not the only one that was blocked, Au at bilayer silica. For K on graphene it gave a binding 46% (0.46 eV) stronger, and a height just over 7% lower, than those on graphite, against marks of 25% and 7%. It met our marks on 6 bond lengths in graphene's holes (1.2% off on average; 4 are EXAFS fits of N-doped carbon powders) and on adatoms' sites and magnetism (5 of 6 right, but not Co's site).", "known_errors": "The search can miss a lower path or minimum. A second one, with other random starts and twice the effort, moved 5 of 58 random cases' barriers by over 0.1 eV: one down by 0.4 eV (53%), and four up by 8 to 14%. Another learned potential led DFT to a barrier over 0.1 eV lower in 2 of 27 (by 4 to 5%), and to such a deeper minimum in 1 of 28 (by 7% of its binding). Cells about twice as large moved 10 barriers by 0.05 eV on average (1.5% of their mean, but 45% of the smallest), and their binding energies by up to 7%, though the cases that depend most on the k-mesh weren't among them. In 4 cases VASP, on the same structures, differed by up to 0.02 eV in the barrier (at most 8%) and up to 0.13 eV in the binding energy (29% of that one).", "definitions": "A minimum counts if the guest has pulled none of the sheet's atoms from its place and lies within 3.3 Å of the defect's axis, or else only where no other was found. A landing is the lowest such one that an atom dropped from that side relaxed into, which can lie within the sheet, or at which the proposed paths stopped at over 2.1 Å from the middle on that side, if the way from there has the same top. A barrier is the path's top over that landing, so it leaves out the energy to get away again afterwards. The binding energy is the free atom's and the empty sheet's, less that of the deepest minimum that counts, which needn't lie on the path. A height is over the sheet's middle plane, as that lies about the atom. The solid metal is fcc Ir.", "empty_sheet": {"cell": "Mo27S53", "unstrained_lattice_constant_A": 3.172, "faces_are_alike": false, "widest_straight_channel_radius_to_the_nuclei_A": 1.95, "cell_moment_muB": {"r²SCAN+rVV10": 2.0, "HSE06+rVV10": 2.0, "rev-vdW-DF2": 2.0, "RPBE": 2.0}, "highest_filled_and_lowest_empty_level_from_the_upper_vacuum_eV": {"r²SCAN+rVV10": [-5.76, -5.29], "HSE06+rVV10": [-6.08, -5.24]}, "about": "This is the lowest form that was found from starts near the plain cut. One whose atoms have hopped to other sites could be lower.", "largest_move_as_the_opening_relaxed_A": 0.72}, "free_atom_moment_muB": {"r²SCAN+rVV10": 3.0, "HSE06+rVV10": 3.0, "rev-vdW-DF2": 3.0, "RPBE": 3.0}, "energies": {"barrier_from_above_eV": {"r²SCAN+rVV10": 1.1, "HSE06+rVV10": 0.26, "rev-vdW-DF2": 1.44, "RPBE": 1.53}, "barrier_from_below_eV": {"r²SCAN+rVV10": 0.8, "HSE06+rVV10": 0.43, "rev-vdW-DF2": 0.89, "RPBE": 0.87}, "binding_energy_eV": {"r²SCAN+rVV10": 6.02, "HSE06+rVV10": 5.48, "rev-vdW-DF2": 6.65, "RPBE": 5.43}, "top_over_the_free_atom_eV": {"r²SCAN+rVV10": -4.92, "HSE06+rVV10": -5.22, "rev-vdW-DF2": -5.21, "RPBE": -3.9}, "deepest_minimum_over_the_solid_metal_eV": {"r²SCAN+rVV10": 1.57}, "top_over_the_solid_metal_eV": {"r²SCAN+rVV10": 2.67}}, "agreement": {"barrier_from_above": "The 4 functionals span 1.27 eV (115% of r²SCAN+rVV10's value), and agree on the sign.", "binding_energy": "The 4 functionals span 1.22 eV (20% of r²SCAN+rVV10's value), and agree on the sign.", "top_over_the_free_atom": "The 4 functionals span 1.32 eV (27% of r²SCAN+rVV10's value), and agree on the sign."}, "rates": {"about": "log₁₀ of the passages a second of an atom at the upper landing, by Arrhenius's law with an assumed, and not calculated, attempt frequency of 10¹³ per second. It leaves out getting away on the far side, and the atom's leaving by easier ways.", "at_100_C": {"r²SCAN+rVV10": -1.9, "HSE06+rVV10": 9.5, "rev-vdW-DF2": -6.4, "RPBE": -7.7, "spread_in_decades": 17.2}, "at_400_C": {"r²SCAN+rVV10": 4.8, "HSE06+rVV10": 11.1, "rev-vdW-DF2": 2.2, "RPBE": 1.5, "spread_in_decades": 9.5}}, "landing_from_above": {"height_A": 1.55, "nearest_neighbours_A": {"Mo": [2.48, 2.58, 2.58]}, "guest_hirshfeld_moment_muB": 0.38, "guest_bader_charge_e": -0.42, "largest_move_of_a_sheet_atom_A": 0.64, "cell_moment_muB": {"r²SCAN+rVV10": 1.0, "HSE06+rVV10": 1.0, "rev-vdW-DF2": 1.0, "RPBE": 1.0}, "highest_filled_and_lowest_empty_level_from_the_upper_vacuum_eV": {"r²SCAN+rVV10": [-5.67, -5.47], "HSE06+rVV10": [-5.97, -5.31]}}, "landing_from_below": {"height_A": -0.96, "nearest_neighbours_A": {"S": [2.29, 2.42, 2.42], "Mo": [2.43, 2.44, 2.76]}, "guest_hirshfeld_moment_muB": 0.07, "guest_bader_charge_e": -0.15, "largest_move_of_a_sheet_atom_A": 1.68, "cell_moment_muB": {"r²SCAN+rVV10": 1.0, "HSE06+rVV10": 1.0, "rev-vdW-DF2": 1.0, "RPBE": 1.0}, "highest_filled_and_lowest_empty_level_from_the_upper_vacuum_eV": {"r²SCAN+rVV10": [-5.7, -5.28], "HSE06+rVV10": [-6.07, -5.19]}}, "top_of_the_path": {"height_A": -0.65, "nearest_neighbours_A": {"S": [2.22, 2.33], "Mo": [2.45, 2.74, 2.77]}, "guest_hirshfeld_moment_muB": 0.05, "guest_bader_charge_e": -0.13, "sheet_bonds_opened": ["Mo–S from 2.34 to 4.18 Å"], "sheet_bonds_made": ["Mo–S from 3.96 to 2.71 Å", "Mo–S from 3.90 to 2.62 Å"], "largest_move_of_a_sheet_atom_A": 1.19, "cell_moment_muB": {"r²SCAN+rVV10": 1.0, "HSE06+rVV10": 1.0, "rev-vdW-DF2": 1.0, "RPBE": 1.0}, "highest_filled_and_lowest_empty_level_from_the_upper_vacuum_eV": {"r²SCAN+rVV10": [-5.88, -5.55], "HSE06+rVV10": [-6.22, -5.5]}, "energy_of_bending_the_sheet_alone_eV": 2.29}, "path": {"about": "From above to below, in r²SCAN+rVV10, without the finer mesh. Energies count from the landing from above, and the images' include the smearing's entropy.", "steps": [{"minimum_eV": 0.0, "height_A": 1.55, "nearest_neighbours_A": {"Mo": [2.48, 2.58, 2.58]}}, {"hop": "climbed", "top_eV": 0.7, "images_height_A": [1.55, 1.04, 0.9, 0.89, 0.64], "images_eV": [0.0, 0.24, 0.3, 0.7, 0.36], "images_cell_moment_muB": [1.0, 1.0, 1.0, 1.0, 1.0]}, {"minimum_eV": 0.36, "height_A": 0.64, "nearest_neighbours_A": {"S": [2.21], "Mo": [2.47, 2.81, 2.81]}}, {"hop": "climbed", "top_eV": 0.72, "images_height_A": [0.64, 0.68, 0.69, 0.69, 0.56], "images_eV": [0.36, 0.44, 0.61, 0.72, 0.46], "images_cell_moment_muB": [1.0, 1.0, 1.0, 1.0, 1.0]}, {"minimum_eV": 0.46, "height_A": 0.56, "nearest_neighbours_A": {"S": [2.26, 2.37, 2.5], "Mo": [2.58, 2.63, 2.66]}}, {"hop": "climbed", "top_eV": 1.06, "images_height_A": [0.56, 0.08, -0.65, -1.01, -1.1, -0.9, -0.66], "images_eV": [0.46, 0.54, 1.07, 0.78, 0.93, 0.66, 0.46], "images_cell_moment_muB": [1.0, 1.0, 1.0, 1.0, 1.0, 1.0, 1.0], "its_dips_relaxed": [{"minimum_eV": 0.78, "height_A": -1.01, "nearest_neighbours_A": {"S": [2.19, 2.29], "Mo": [2.42, 2.73, 2.84]}}]}, {"minimum_eV": 0.46, "height_A": -0.66, "nearest_neighbours_A": {"S": [2.26, 2.37, 2.5], "Mo": [2.58, 2.63, 2.66]}}, {"hop": "climbed", "top_eV": 0.8, "images_height_A": [-0.66, -0.92, -1.01, -1.0, -0.96], "images_eV": [0.46, 0.8, 0.62, 0.37, 0.29], "images_cell_moment_muB": [1.0, 1.0, 1.0, 1.0, 1.0]}, {"minimum_eV": 0.29, "height_A": -0.96, "nearest_neighbours_A": {"S": [2.29, 2.42, 2.42], "Mo": [2.43, 2.44, 2.76]}}], "crosses_this_far_from_the_axis_A": 1.6}, "structures": {"about": "Cartesian positions in Å, from r²SCAN+rVV10, of the guest and of 24 of the sheet's atoms about its way.", "cell": [[15.132, 8.737, 0.0], [-15.132, 8.737, 0.0], [0.0, 0.0, 17.0]], "empty": ["Mo 3.39 -1.95 -0.01", "Mo 1.92 1.11 -0.10", "S 3.41 0.02 1.49", "S 3.48 -0.01 -1.54", "Mo 5.11 0.97 0.00", "Mo -1.92 1.11 -0.10", "S 0.00 0.00 -0.84", "Mo -3.39 3.94 0.00", "S -1.72 2.94 1.49", "S -1.73 3.02 -1.54", "Mo 0.00 3.91 -0.01", "S 1.72 2.94 1.49", "S 1.73 3.02 -1.54", "S 0.00 5.83 1.49", "S 0.00 5.84 -1.50", "Mo 3.39 3.94 0.00", "Mo -3.39 -1.95 -0.01", "S -1.69 -2.96 1.49", "S -1.75 -3.01 -1.54", "Mo 0.00 -2.22 -0.10", "S 1.69 -2.96 1.49", "S 1.75 -3.01 -1.54", "S -3.41 0.02 1.48", "S -3.48 -0.01 -1.54"], "landing_from_above": ["Ir 0.05 0.03 1.58", "Mo 3.37 -1.96 0.00", "Mo 1.70 0.98 0.00", "S 3.35 -0.02 1.49", "S 3.38 0.00 -1.51", "Mo 5.05 0.96 0.00", "Mo -1.73 1.00 -0.02", "S -0.01 -0.01 -1.48", "Mo -3.36 3.90 0.00", "S -1.68 2.91 1.49", "S -1.70 2.93 -1.51", "Mo -0.01 3.90 0.00", "S 1.66 2.92 1.49", "S 1.69 2.93 -1.50", "S -0.01 5.84 1.49", "S 0.00 5.85 -1.50", "Mo 3.36 3.90 0.00", "Mo -3.36 -1.94 0.00", "S -1.67 -2.90 1.49", "S -1.69 -2.93 -1.52", "Mo 0.00 -1.99 -0.02", "S 1.68 -2.91 1.49", "S 1.69 -2.94 -1.52", "S -3.35 0.00 1.49", "S -3.38 0.01 -1.52"], "landing_from_below": ["Ir 0.00 1.40 -1.00", "Mo 3.46 -1.95 -0.03", "Mo 2.16 1.04 0.05", "S 3.61 -0.08 1.59", "S 3.59 -0.02 -1.52", "Mo 5.20 0.93 0.02", "Mo -2.16 1.04 0.05", "S 0.00 0.04 0.84", "Mo -3.42 3.92 -0.05", "S -1.77 3.03 1.45", "S -1.74 2.95 -1.64", "Mo 0.00 4.01 -0.10", "S 1.77 3.03 1.45", "S 1.74 2.96 -1.64", "S 0.00 5.87 1.46", "S 0.00 5.91 -1.57", "Mo 3.42 3.92 -0.05", "Mo -3.46 -1.95 -0.03", "S -1.73 -2.94 1.45", "S -1.74 -2.93 -1.55", "Mo 0.00 -2.14 -0.05", "S 1.73 -2.94 1.45", "S 1.74 -2.93 -1.55", "S -3.61 -0.08 1.59", "S -3.59 -0.02 -1.52"], "top_of_the_path": ["Ir 0.63 1.52 -0.72", "Mo 3.50 -2.04 0.00", "Mo 2.97 1.67 -0.01", "S 3.61 -0.09 1.52", "S 3.67 -0.13 -1.52", "Mo 5.39 0.70 0.02", "Mo -2.00 0.84 -0.15", "S -0.38 -0.25 -1.61", "Mo -3.37 3.85 -0.02", "S -1.68 2.82 1.37", "S -1.72 2.92 -1.58", "Mo -0.04 4.10 -0.08", "S 1.67 3.19 1.45", "S 1.70 3.38 -1.63", "S -0.04 5.93 1.51", "S -0.04 6.02 -1.53", "Mo 3.33 4.25 0.01", "Mo -3.49 -2.00 -0.02", "S -1.79 -2.92 1.48", "S -1.83 -3.03 -1.57", "Mo -0.18 -2.11 -0.11", "S 1.63 -2.84 1.44", "S 1.71 -2.92 -1.51", "S -3.48 -0.08 1.48", "S -3.62 -0.09 -1.60"]}, "run_times": ["relaxation with r²SCAN+rVV10 in our DFT code (3 atoms): 6 s on 8 vCPUs (AMD EPYC).", "starting structures, relaxed by the learned potential PET-MAD-S 1.6 (80 atoms): 43 s on 4 vCPUs (AMD EPYC).", "r²SCAN+rVV10 relaxations in our DFT code, with searches for lower electronic states, 27 runs (80 to 81 atoms): 249 to 1,721 s each on 16 vCPUs (AMD EPYC, Intel Xeon).", "a search for resting places and paths, by the learned potential PET-MAD-S 1.6 (81 atoms): 1,019 s on 8 vCPUs (AMD EPYC).", "r²SCAN+rVV10 climbing elastic band in our DFT code, with a search for lower electronic states at its top, 4 runs (81 atoms): 1,047 to 2,143 s each on 16 vCPUs (AMD EPYC).", "single points in our DFT code, with searches for lower electronic states, by r²SCAN+rVV10, rev-vdW-DF2, RPBE, 6 runs (1 to 81 atoms): 139 to 1,823 s each on 16 vCPUs (AMD EPYC, Intel Xeon 6975P-C).", "HSE06+rVV10 single point in our DFT code, started from r²SCAN+rVV10's, with searches for lower electronic states, 5 runs (1 to 81 atoms): 32 to 137 s each on one H200.", "single points in our DFT code, with searches for lower electronic states, by r²SCAN+rVV10 (80 atoms): 231 s on 16 vCPUs (AMD EPYC).", "r²SCAN+rVV10 relaxation of the solid metal in our DFT code (1 atoms): 9 s on 8 vCPUs (AMD EPYC)."]}